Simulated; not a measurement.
{"formula": "CePtAl2", "space_group": "Cmcm", "property": "surface energy and work function", "of": {"face": "(0 0 1)", "termination": "Al, with CePt at 1.36 Å beneath it as cut"}, "method": {"name": "r²SCAN on a slab", "program": "dft", "known_error": "In our r²SCAN tests on four faces of Fe and Ni, work functions were 0.25 to 1.0 eV too low, and Fe's mean surface energy matched measurement; other magnets' are untested."}, "notes": ["The slab was started in the crystal's magnetic order, and no other was tried at the face.", "Its f electrons can settle in other orbitals than the crystal's, which isn't checked directly. In our tests that moved a metal's surface energy by about 0.1 J/m², and made an oxide's far too high.", "The surface stress is rough: in our test on one face of a metal, it went from 0.8 to 1.9 N/m with the mesh and the thickness.", "The moments are sizes, for each element's outermost atoms, however deep those lie. Each is within a sphere whose radius is about 0.4 of its atom's shortest bond, so a change in that bond at the face changes the value by that alone.", "The cut breaks 17.0 Ce–Al (3.26 Å), 8.5 Al–Al (2.95 Å), 8.5 Pt–Al (2.54 Å) and 4.3 Ce–Ce (3.76 Å) bonds per nm², for the two new faces together.", "The slab is bare and stoichiometric. A learned potential (PET-OMat) chose its cut and starting positions, from which r²SCAN relaxed it. A reconstruction may have been missed, and no other thickness was tried.", "The values leave out spin–orbit coupling.", "The remaining notes are on the crystal's structure and ground state.", "r²SCAN leaves the 4f electron of trivalent Ce at the Fermi level, which can make an insulator a metal. A partly filled 4f shell has several states in r²SCAN, and a calculation can end in one that is up to 0.1 eV per atom above the lowest.", "r²SCAN can give a metal moments that are too large, or that the real one lacks, and can choose the wrong order."], "caution": "Some of these results are doubtful; see the notes after them.", "values": {"surface_energy_J_per_m2": 1.48, "work_function_eV": 3.9, "tensile_surface_stress_averaged_over_directions_N_per_m": 1.4, "outer_atoms_move_out_from_slab_middle_A": {"Al": -0.16}, "moment_within_spheres_of_topmost_atoms_μB": {"Ce": 1.07}, "their_moment_within_spheres_in_the_crystal_μB": {"Ce": 1.0}}, "structure": {"cell": {"a": 4.223, "b": 11.124, "c": 7.067}, "sites": [["Ce", "4c", 0, 0.0572, 0.25], ["Pt", "4c", 0, 0.7824, 0.25], ["Al", "8f", 0, 0.3348, 0.0577]], "relaxed_in": "r²SCAN", "starting_structure": "a calculated one from the Materials Project", "slab": {"atoms": 32, "thickness_A": 14.1, "surface_cell": {"a": 5.95, "b": 8.43, "gamma": 69.5}}}, "ground_state": {"method": "r²SCAN", "program": "dft", "energy_above_hull_meV_per_atom": 0, "magnetic_order": "antiferromagnetic", "kind_of_order_is_decided_in_this_method": false}, "notes_on_the_results": {"notes": ["Those differ slightly, which adds to the error of any difference between the runs, and can by itself fail a check.", "The remaining notes are on the crystal's structure and ground state.", "The magnetic order is undecided, since the lowest states are too close to rank with confidence."]}, "run_times": {"this_property": ["The learned potential PET-OMat, first guess at the structure, which DFT may not use (16 atoms): 7 s on 4 vCPUs (AMD EPYC).", "The learned potential PET-OMat, screening and relaxations of candidate slabs, 3 runs (at most 96 atoms): from 49 s (1 face) to 2.7 min (14 faces) on 16 vCPUs, summing to 4.7 min.", "r²SCAN relaxation in a fixed cell (32 atoms, 30 k-points, spin-polarised, cell with vacuum, 6 steps): 14 min on 16 vCPUs (Intel Xeon).", "r²SCAN relaxation in a fixed cell (80 atoms, 12 k-points, spin-polarised, cell with vacuum, 6 steps): 4.5 h on 32 vCPUs (AMD EPYC).", "r²SCAN single point, with its SCF unconverged (32 atoms, 56 k-points, spin-polarised, cell with vacuum): 17 min on 16 vCPUs (Intel Xeon).", "r²SCAN single point, with its SCF unconverged, 2 runs (80 atoms, 24 k-points, spin-polarised, cell with vacuum): 48 min to 1.7 h each on 32 vCPUs (Intel Xeon).", "r²SCAN single point (32 atoms, 56 k-points, spin-polarised, cell with vacuum): 41 min on 32 vCPUs (Intel Xeon).", "r²SCAN single point, 2 runs (16 atoms, spin-polarised): 5.2 min (672 k-points) and 7.5 min (700 k-points) on 16 vCPUs.", "r²SCAN relaxation in a fixed cell, with its SCF unconverged, 3 runs (80 atoms, 12 k-points, spin-polarised, cell with vacuum): 28 min to 2.0 h each on 32 vCPUs (Intel Xeon), summing to 3.9 h.", "r²SCAN single point, out of memory (80 atoms, 24 k-points, spin-polarised, cell with vacuum): 3 s on 32 vCPUs (Intel Xeon).", "r²SCAN relaxation in a fixed cell, out of memory (80 atoms, 12 k-points, spin-polarised, cell with vacuum): 3 s on 32 vCPUs (Intel Xeon).", "r²SCAN relaxation in a fixed cell (32 atoms, 35 k-points, spin-polarised, cell with vacuum, 7 steps): 3.6 min on 16 vCPUs (Intel Xeon).", "r²SCAN single point (32 atoms, 70 k-points, spin-polarised, cell with vacuum): 3.4 min on 16 vCPUs (Intel Xeon).", "Together these used 386 vCPU-hours.", "These runs were for 4 cuts of its faces together."]}}